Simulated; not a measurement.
{"subject": "A step of wet etching: the Si–N bond of Si(CH₃)(OH)₂–NHSiH₃, attacked in water by OH⁻ with N(CH₃)₄⁺, with 3 further water molecules", "context": "The cluster is a free molecule that stands for one site of SiCN, with no lattice to hold it. The etchant is met in concentrated TMAH. Clusters and etchants are crossed systematically, so this needn't be a workable etch, and one step's rate isn't a film's etch rate.", "cluster_smiles": "C[Si:1](O)(O)[NH:2][SiH3]", "etchant_smiles": "[OH-:3].C[N+](C)(C)C", "numbered_atoms": "1 is the centre, 2 leaves it, and 3 or an atom like it attacks. Protons on N, O, S and halogens are free to move, so the names are of the starting forms.", "total_charge": 0, "method": {"search": "A learned potential (OrbMol-v2), with a correction for the solvent that we fitted to DFT, searched at random for the complexes, intermediates and saddles, with protons passing directly or by way of the other molecules. It kept only paths on which the named etchant breaks the named bond, though a water may bind the centre too, and which leave the cluster's other bonds whole. So an attack by another of the molecules, on another bond or on a capping group may be faster. Most of that search ran on a quicker network that we taught to copy the potential, which then refined the lowest. All structures are closed shells, so no path by way of radicals, or of the solid's own electrons and holes, was searched.", "structures_and_vibrations": "B3LYP-D4 in PySCF, in a C-PCM continuum of water with SMD's radii (but at least 2 Å for metals), then converged the lowest candidates, followed each saddle downhill to both its ends by relaxations in short steps, and gave the vibrations, by differences of its forces. Its basis is def2-SVP on H to F, and def2-TZVP on heavier atoms without the main groups' f functions, with diffuse functions on N, chalcogens and halogens. Every structure, vibration and energy here is from DFT or beyond. ", "energies": "Final energies are single points by PySCF, in the def2-TZVPD basis with density fitting, in SMD's continuum of water at 25 °C, with SMD18's radii for Br and I and at least 2 Å for each metal. Elements past Kr have def2's scalar-relativistic core potentials, and there is no other relativity, no spin–orbit coupling and no counterpoise correction. The second continuum is C-PCM, with 1.2 times the van der Waals radii (1.32 Å for H, and at least 2.4 Å for metals) and no surface tensions. The values in a vacuum are on the same structures. There most ions with two or more negative charges don't bind their last electrons, which only the basis holds in. CCSD(T) is a composite estimate of its basis limit in a vacuum, with ωB97M-V's solvation energy added: Hartree–Fock in quadruple zeta, MP2's correlation extrapolated from triple and quadruple zeta (both by PySCF), and Psi4's DLPNO-CCSD(T) less its local MP2 in triple zeta, with its normal cut-offs, but for a tight one on pairs and looser ones on triples. The bases are jun-cc-pV(n+d)Z for H, B to F and Al to Cl, cc-pwCVnZ for the d block, and aug-cc-pwCVnZ less its highest diffuse shell for the heavier p block, with core potentials from Cu on. The d block's outer cores and the heavier p block's d shells are correlated, and other cores are frozen. On 14 small reactions of ours, the local approximation was 0.014 eV (0.6% of their mean size) from canonical CCSD(T) on average, and at most 0.04 eV (3%), and bound every complex a little too weakly.", "charges_and_bond_orders": "Charges, Wiberg's bond orders (both in intrinsic atomic orbitals) and frontier levels are ωB97M-V's in SMD. Atoms are numbered by their lines in that point's own structure, and angles are in degrees.", "free_energies": "A free energy adds to each method's energy the zero-point and thermal terms of a rigid rotor and harmonic oscillator, with Grimme's free-rotor entropy for soft modes, at 1 mol/L. Each state is the lowest arrangement that was found for it, with no symmetry number or entropy of conformers, so values are for one bond. Changes of conformer and of hydrogen bonds, the moves of protons away from an intermediate's centre or within the reactants' and products' complexes, and a metal's uptake of water are all taken to be fast.", "barriers_and_rates": "The barrier is the largest rise in free energy along the path, from the separate reactants, their complex, or any intermediate that is reached before that rise's top. B3LYP-D4, with estimated thermal terms, judges which minima off the path are so reached. But where such a minimum seemed deep enough to raise the barrier, and its way in lay within about 30 kJ/mol of that top, ωB97M-V at 25 °C settles it for all methods. Every method's barrier is along the path that is lowest by ωB97M-V, which needn't be its own lowest. Rates are Eyring's, with no tunnelling or recrossing. The continuum is that of pure water at 25 °C at every temperature, which is a rough stand-in for a hot or concentrated bath, and its own entropy is counted in the energy. Bringing molecules together costs a gas's entropy here, so a barrier from the separate reactants probably grows too fast with temperature, by roughly 15 kJ/mol in 100 K, and these rates give no reliable activation energy."}, "known_errors": "These calculations missed their check against measurements, in every method. On 31 measured rates of molecules in water, ωB97M-V's barriers are 13 kJ/mol (17%) off on average, which is over a hundredfold in rate. It orders 49 of 53 clearly different pairs of molecules' rates rightly, but its differences are about as far off as the measured ones are large. Against 19 etch rates of Si, Ge and their compounds, each taken as one site's barrier, it's 27 kJ/mol (30%) off, and orders only 16 of 21 clear pairs rightly, so it doesn't predict selectivities. Its 22 activation energies are 30 kJ/mol (51%) too low on average. No molecule tested an oxidation, fluoride's attack on Si, or any bond of Si or Ge but Si–O, and nothing tested HfO₂, ZrO₂, a low-k film or any III–V compound but AlN. For Si–N bonds, ωB97M-V's barriers are 38 kJ/mol (40%) too low on average against six etch rates of silicon nitride, and they wrongly make it faster than silica in dilute HF. Water's own path also runs in such a bath, so a barrier above water's doesn't mean that this etchant slows the step. In our own tests, three new searches in place of the one, with an earlier and less thorough way of following them up, moved 102 barriers by 4 kJ/mol (6%) on average, 13 of them by over 10, and by at most 26. Converging and vibrating the structures again in a triple-zeta basis on every atom moved 21 smaller cases' barriers by 1.2 kJ/mol (1.4%) on average, and by at most 4. The forces leave out the grid's response. Adding it, on a finer grid, moved 34 structures' free energies by 0.3 kJ/mol on average (0.4% of a typical barrier), and by at most 3.", "separate_reactants": {"about": "The zero of every level is the cluster alone at 1 mol/L, and the etchant together with its waters at 1 mol/L, each in the continuum. That leaves out the coming together of C₄H₁₂N⁺ and OH⁻ from a dilute bath, whose free energy is +6 kJ/mol by ωB97M-V at 1 mol/L, from three waters round each.", "cluster": {"centre": "Si2", "centre's_charge": 1.8, "centre's_neighbours": [{"atoms": "Si2–N5", "group": "NH(Si), which leaves", "length_ang": 1.716, "bond_order": 0.78, "charge": -1.21, "hydrogen_bonds_accepted": 0}, {"atoms": "Si2–C1", "group": "CH₃", "length_ang": 1.847, "bond_order": 0.8, "charge": -0.94, "angle_from_the_leaving_atom": 115}, {"atoms": "Si2–O3", "group": "OH", "length_ang": 1.658, "bond_order": 0.73, "charge": -0.91, "hydrogen_bonds_accepted": 0, "angle_from_the_leaving_atom": 102}, {"atoms": "Si2–O4", "group": "OH", "length_ang": 1.66, "bond_order": 0.74, "charge": -0.91, "hydrogen_bonds_accepted": 0, "angle_from_the_leaving_atom": 112}], "highest_filled_eV": -9.726, "lowest_empty_eV": 0.77, "imaginary_modes_counted_as_real_per_cm": ["8i"]}, "etchant_with_its_waters": {"molecules": "C₄H₁₂N⁺ + OH⁻ + 3 H₂O", "highest_filled_eV": -9.823}}, "mechanism": "associative: the centre takes a new group, and the bond breaks afterwards", "lowest_path_found": [{"point": "the reactants' complex", "molecules": "Si₂CH₈NO₂⁻ + C₄H₁₂N⁺ + 4 H₂O", "free_energy_at_25_C_kJ_per_mol": {"ωB97M-V": -8.2, "PBE0-D3(BJ)": -10.9, "r²SCAN-D4": -11.2, "LC-ωPBE-D3(BJ)": -6.9, "ωB97M-V in C-PCM": -10.3}, "energy_without_thermal_terms_by_ωB97M-V_kJ_per_mol": -76.2, "centre": "Si2", "centre's_charge": 1.75, "centre's_neighbours": [{"atoms": "Si2–N5", "group": "NH(Si), which leaves", "length_ang": 1.746, "bond_order": 0.7, "charge": -1.2, "hydrogen_bonds_accepted": 0}, {"atoms": "Si2–C1", "group": "CH₃", "length_ang": 1.864, "bond_order": 0.76, "charge": -0.93, "angle_from_the_leaving_atom": 111}, {"atoms": "Si2–O3", "group": "OH", "length_ang": 1.669, "bond_order": 0.72, "charge": -0.94, "hydrogen_bonds_accepted": 0, "angle_from_the_leaving_atom": 105}, {"atoms": "Si2–O4", "group": "O", "length_ang": 1.609, "bond_order": 0.9, "charge": -1.03, "hydrogen_bonds_accepted": 3, "angle_from_the_leaving_atom": 110}]}, {"point": "saddle 1", "what": "Between the two ends of its descents, Si2–O13 forms and H19 moves from O13 to O14.", "unstable_mode_per_cm": "142i", "that_mode_mostly_changes": ["Si2–O13"], "free_energy_at_25_C_kJ_per_mol": {"ωB97M-V": 47.5, "PBE0-D3(BJ)": 51.8, "r²SCAN-D4": 46.3, "LC-ωPBE-D3(BJ)": 54.4, "ωB97M-V in C-PCM": 38.3}, "energy_without_thermal_terms_by_ωB97M-V_kJ_per_mol": -23.8, "centre": "Si2", "centre's_charge": 1.74, "centre's_neighbours": [{"atoms": "Si2–N5", "group": "NH(Si), which leaves", "length_ang": 1.73, "bond_order": 0.75, "charge": -1.19, "hydrogen_bonds_accepted": 0}, {"atoms": "Si2–C1", "group": "CH₃", "length_ang": 1.867, "bond_order": 0.79, "charge": -0.92, "angle_from_the_leaving_atom": 119}, {"atoms": "Si2–O3", "group": "OH", "length_ang": 1.668, "bond_order": 0.73, "charge": -0.92, "hydrogen_bonds_accepted": 0, "angle_from_the_leaving_atom": 117}, {"atoms": "Si2–O4", "group": "OH", "length_ang": 1.712, "bond_order": 0.64, "charge": -0.94, "hydrogen_bonds_accepted": 0, "angle_from_the_leaving_atom": 99}, {"atoms": "Si2–O13", "group": "OH", "length_ang": 2.428, "bond_order": 0.19, "charge": -0.9, "hydrogen_bonds_accepted": 2, "angle_from_the_leaving_atom": 80}], "other_changing_bonds": [{"atoms": "O13–H19", "length_ang": 1.437, "bond_order": 0.26}, {"atoms": "O14–H19", "length_ang": 1.061, "bond_order": 0.6}]}, {"point": "intermediate 1", "what": "an adduct", "molecules": "Si₂CH₁₀NO₃⁻ + C₄H₁₂N⁺ + 3 H₂O", "free_energy_at_25_C_kJ_per_mol": {"ωB97M-V": 19.5, "PBE0-D3(BJ)": 26.6, "r²SCAN-D4": 24.6, "LC-ωPBE-D3(BJ)": 25.0, "ωB97M-V in C-PCM": 15.0}, "energy_without_thermal_terms_by_ωB97M-V_kJ_per_mol": -54.9, "centre": "Si2", "centre's_charge": 1.72, "centre's_neighbours": [{"atoms": "Si2–N5", "group": "NH(Si), which leaves", "length_ang": 1.752, "bond_order": 0.73, "charge": -1.17, "hydrogen_bonds_accepted": 0}, {"atoms": "Si2–C1", "group": "CH₃", "length_ang": 1.893, "bond_order": 0.75, "charge": -0.92, "angle_from_the_leaving_atom": 123}, {"atoms": "Si2–O3", "group": "OH", "length_ang": 1.718, "bond_order": 0.65, "charge": -0.88, "hydrogen_bonds_accepted": 1, "angle_from_the_leaving_atom": 122}, {"atoms": "Si2–O4", "group": "OH", "length_ang": 1.841, "bond_order": 0.48, "charge": -0.88, "hydrogen_bonds_accepted": 1, "angle_from_the_leaving_atom": 86}, {"atoms": "Si2–O7", "group": "OH", "length_ang": 1.809, "bond_order": 0.52, "charge": -0.9, "hydrogen_bonds_accepted": 1, "angle_from_the_leaving_atom": 88}]}, {"point": "saddle 2", "what": "Between the two ends of its descents, Si2–N5 breaks and H21 moves from O15 to N5.", "unstable_mode_per_cm": "1087i", "that_mode_mostly_changes": ["N5–H21", "O15–H21"], "free_energy_at_25_C_kJ_per_mol": {"ωB97M-V": 61.6, "PBE0-D3(BJ)": 62.3, "r²SCAN-D4": 52.7, "LC-ωPBE-D3(BJ)": 65.8, "ωB97M-V in C-PCM": 54.8}, "energy_without_thermal_terms_by_ωB97M-V_kJ_per_mol": -14.0, "centre": "Si2", "centre's_charge": 1.73, "centre's_neighbours": [{"atoms": "Si2–N5", "group": "NH(Si), which leaves", "length_ang": 1.977, "bond_order": 0.47, "charge": -1.06, "hydrogen_bonds_accepted": 1}, {"atoms": "Si2–C1", "group": "CH₃", "length_ang": 1.889, "bond_order": 0.75, "charge": -0.92, "angle_from_the_leaving_atom": 94}, {"atoms": "Si2–O3", "group": "OH", "length_ang": 1.715, "bond_order": 0.64, "charge": -0.88, "hydrogen_bonds_accepted": 1, "angle_from_the_leaving_atom": 84}, {"atoms": "Si2–O4", "group": "OH", "length_ang": 1.687, "bond_order": 0.71, "charge": -0.93, "hydrogen_bonds_accepted": 0, "angle_from_the_leaving_atom": 91}, {"atoms": "Si2–O7", "group": "OH", "length_ang": 1.783, "bond_order": 0.56, "charge": -0.97, "hydrogen_bonds_accepted": 0, "angle_from_the_leaving_atom": 170}], "other_changing_bonds": [{"atoms": "N5–H21", "length_ang": 1.311, "bond_order": 0.42}, {"atoms": "O15–H21", "length_ang": 1.218, "bond_order": 0.43}]}, {"point": "the products' complex", "molecules": "SiCH₅O₃⁻ + C₄H₁₂N⁺ + SiH₅N + 3 H₂O", "free_energy_at_25_C_kJ_per_mol": {"ωB97M-V": -43.4, "PBE0-D3(BJ)": -43.0, "r²SCAN-D4": -48.0, "LC-ωPBE-D3(BJ)": -39.5, "ωB97M-V in C-PCM": -47.9}, "energy_without_thermal_terms_by_ωB97M-V_kJ_per_mol": -103.2, "centre": "Si2", "centre's_charge": 1.78, "centre's_neighbours": [{"atoms": "Si2–N5", "group": "NH₂(Si), which leaves", "length_ang": 3.791, "bond_order": 0, "charge": -1.01, "hydrogen_bonds_accepted": 1}, {"atoms": "Si2–C1", "group": "CH₃", "length_ang": 1.861, "bond_order": 0.76, "charge": -0.94}, {"atoms": "Si2–O3", "group": "OH", "length_ang": 1.684, "bond_order": 0.68, "charge": -0.94, "hydrogen_bonds_accepted": 0}, {"atoms": "Si2–O4", "group": "O", "length_ang": 1.604, "bond_order": 0.91, "charge": -1.04, "hydrogen_bonds_accepted": 3}, {"atoms": "Si2–O7", "group": "OH", "length_ang": 1.654, "bond_order": 0.74, "charge": -0.94, "hydrogen_bonds_accepted": 0}], "imaginary_modes_counted_as_real_per_cm": ["14i"]}], "barrier": {"at_25_C_kJ_per_mol": {"ωB97M-V": 69.8, "PBE0-D3(BJ)": 73.1, "r²SCAN-D4": 63.9, "LC-ωPBE-D3(BJ)": 72.7, "ωB97M-V in C-PCM": 65.1}, "range_over_the_methods_kJ_per_mol": 9.2, "that_range_as_percent_of_ωB97M-V's_barrier": 13, "by_ωB97M-V_it_runs": "from the reactants' complex to saddle 2", "its_parts_by_ωB97M-V_kJ_per_mol": {"energy_in_a_vacuum": -1.3, "the_continuum": 63.5, "zero_point_energy": -2.0, "thermal_enthalpy": -6.8, "minus_T_times_entropy": 16.5}, "the_same_rise_by_the_structures'_B3LYP-D4_kJ_per_mol": 89.9}, "rates": [{"celsius": 25, "barrier_by_ωB97M-V_kJ_per_mol": 69.8, "log10_of_the_rate_per_second_with_1_mol_per_L_of_etchant_with_its_parts_together": {"ωB97M-V": 0.6, "PBE0-D3(BJ)": 0.0, "r²SCAN-D4": 1.6, "LC-ωPBE-D3(BJ)": 0.1, "ωB97M-V in C-PCM": 1.4}}, {"celsius": 80, "barrier_by_ωB97M-V_kJ_per_mol": 74.2, "log10_of_the_rate_per_second_with_1_mol_per_L_of_etchant_with_its_parts_together": {"ωB97M-V": 1.9, "PBE0-D3(BJ)": 1.7, "r²SCAN-D4": 3.1, "LC-ωPBE-D3(BJ)": 1.3, "ωB97M-V in C-PCM": 2.9}}], "net_reaction": {"about": "That bond's reaction with the neutral reagent, between separate molecules in the continuum with no explicit water, each at 1 mol/L but for water, which is pure. Against eight measured equilibria, ωB97M-V's net reactions are 28 kJ/mol (109%) too favourable for the four in which HF replaces a borate's OH, and 6 (47%) off on average for the rest.", "smiles": "C[Si](O)(O)N[SiH3] + O >> C[Si](O)(O)O + N[SiH3]", "free_energy_at_25_C_kJ_per_mol": {"ωB97M-V": -37.6, "PBE0-D3(BJ)": -35.1, "r²SCAN-D4": -40.4, "LC-ωPBE-D3(BJ)": -33.7, "CCSD(T)": -36.2, "ωB97M-V in C-PCM": -41.1}, "energy_without_thermal_terms_by_ωB97M-V_kJ_per_mol": -25.1}, "other_saddles_or_held_points": {"about": "These are the structures' own B3LYP-D4 energies, with no thermal terms, above the reactants' complex. None is on the paths above.", "list": [{"between": ["the products' complex", "an adduct"], "is_a_saddle": true, "energy_kJ_per_mol": 68.7, "changing_bonds_ang": ["Si–N 2.43"]}, {"between": ["intermediate 1", "an adduct"], "is_a_saddle": true, "energy_kJ_per_mol": 80.7, "changing_bonds_ang": ["N–H 1.29", "O–H 1.25"]}, {"between": ["the reactants' complex", "the products' complex"], "is_a_saddle": true, "energy_kJ_per_mol": 102.9, "changing_bonds_ang": ["Si–N 2.01", "Si–O 2.24", "O–H 1.02", "O–H 1.04", "O–H 1.57", "O–H 1.49"]}]}, "starts_in_the_search": 8713, "series": ["Si(OH)₂R–NHSiH₃, in which what changes is the group R on the centre", "Si(CH₃)(OH)₂–NHSiH₃ with each etchant"], "structures_ang": {"the separate cluster": ["C -0.008 -0.549 2.143", "Si 0.574 -0.243 0.418", "O 1.085 1.316 0.178", "O 1.817 -1.319 0.195", "N -0.629 -0.401 -0.797", "Si -1.190 0.758 -1.954", "H 0.818 -0.447 2.865", "H -0.801 0.164 2.418", "H -0.417 -1.569 2.237", "H 1.729 1.692 0.794", "H 2.208 -1.370 -0.691", "H -1.064 -1.321 -0.870", "H -2.268 0.112 -2.743", "H -0.120 1.199 -2.888", "H -1.734 1.979 -1.305"], "the reactants' complex": ["C 4.056 -0.104 -1.040", "Si 2.307 -0.507 -0.536", "O 2.351 -2.119 -0.103", "O 1.246 -0.171 -1.698", "N 1.876 0.334 0.932", "Si 1.976 -0.215 2.558", "O 0.525 2.371 -1.906", "C -3.755 0.760 1.752", "N -2.442 0.831 1.032", "C -2.684 1.101 -0.423", "C -1.614 1.936 1.615", "C -1.716 -0.472 1.185", "O -0.854 -1.680 -2.011", "O -0.156 -3.298 0.061", "O 2.002 -0.269 -4.229", "H 4.152 0.971 -1.265", "H 4.768 -0.344 -0.234", "H 4.355 -0.665 -1.941", "H 1.482 -2.569 0.015", "H 0.781 1.406 -1.801", "H 1.508 1.277 0.811", "H 1.656 0.919 3.462", "H 1.031 -1.323 2.870", "H 3.334 -0.722 2.896", "H 0.097 2.604 -1.070", "H -4.274 1.717 1.627", "H -4.346 -0.055 1.317", "H -3.560 0.566 2.813", "H -1.717 1.141 -0.935", "H -3.208 2.059 -0.517", "H -3.296 0.287 -0.829", "H -2.164 2.878 1.508", "H -1.432 1.714 2.673", "H -0.665 1.983 1.069", "H -1.563 -0.660 2.254", "H -2.326 -1.265 0.739", "H -0.751 -0.393 0.673", "H -0.748 -2.105 -2.875", "H -0.042 -1.080 -1.909", "H -0.497 -2.798 -0.726", "H -0.126 -4.225 -0.219", "H 1.749 -0.225 -3.257", "H 2.684 0.409 -4.337"], "saddle 1": ["C 2.569 2.900 1.663", "Si 1.035 2.111 0.949", "O 1.056 1.729 -0.674", "O 0.033 3.494 0.827", "N 0.034 1.148 1.981", "Si -1.452 1.586 2.725", "O 1.535 -2.314 1.847", "C -1.231 -1.396 -0.203", "N -1.921 -0.866 -1.425", "C -0.986 -0.943 -2.595", "C -3.143 -1.686 -1.706", "C -2.318 0.561 -1.196", "O 2.387 0.100 1.107", "O 2.488 -0.684 -1.251", "O 1.719 -3.265 -0.891", "H 3.402 2.860 0.944", "H 2.384 3.958 1.909", "H 2.895 2.387 2.581", "H 2.558 -0.389 -0.234", "H -0.727 3.399 0.235", "H 1.529 0.920 -0.947", "H -2.506 1.982 1.754", "H -1.948 0.401 3.476", "H -1.328 2.712 3.692", "H 1.870 -1.393 1.625", "H -0.956 -2.440 -0.386", "H -1.921 -1.322 0.645", "H -0.340 -0.791 -0.017", "H -0.102 -0.335 -2.373", "H -0.699 -1.991 -2.742", "H -1.505 -0.559 -3.481", "H -3.811 -1.620 -0.839", "H -3.635 -1.285 -2.600", "H -2.834 -2.725 -1.872", "H -1.413 1.142 -0.987", "H -3.002 0.598 -0.341", "H -2.815 0.932 -2.101", "H 3.248 0.337 1.474", "H 2.045 -2.351 -1.104", "H 3.358 -0.524 -1.643", "H 0.408 0.231 2.212", "H 2.487 -3.840 -1.022", "H 1.552 -2.770 0.982"], "intermediate 1": ["C 1.117 1.212 -4.081", "Si 0.636 0.813 -2.294", "O -0.341 1.993 -1.515", "O -0.880 -0.115 -2.773", "N 1.131 -0.657 -1.480", "Si 0.466 -2.217 -1.750", "O 2.103 1.623 -1.615", "C -0.791 0.263 1.553", "N -0.740 -0.909 2.488", "C -1.123 -0.466 3.867", "C -1.694 -1.966 2.021", "C 0.652 -1.463 2.510", "O 0.387 3.494 0.663", "O 2.553 1.656 1.002", "O -3.078 -0.295 -1.257", "H 1.441 2.262 -4.175", "H 1.981 0.589 -4.371", "H 0.321 1.038 -4.822", "H -1.286 1.814 -1.625", "H -1.133 0.001 -3.697", "H 1.991 -0.623 -0.938", "H 1.371 -3.178 -1.046", "H -0.884 -2.457 -1.178", "H 0.431 -2.655 -3.172", "H 2.163 2.553 -1.872", "H -1.821 0.635 1.516", "H -0.117 1.038 1.931", "H -0.464 -0.067 0.561", "H -2.138 -0.052 3.830", "H -0.411 0.299 4.198", "H -1.089 -1.335 4.534", "H -1.635 -2.818 2.709", "H -2.706 -1.543 2.020", "H -1.409 -2.270 1.008", "H 0.678 -2.312 3.203", "H 1.335 -0.673 2.844", "H 0.915 -1.788 1.497", "H 0.088 2.986 -0.130", "H 1.164 2.980 0.962", "H 2.423 1.607 0.008", "H 3.449 2.001 1.122", "H -2.806 -0.749 -0.447", "H -2.248 -0.251 -1.811"], "saddle 2": ["C -0.227 2.078 3.350", "Si -0.216 1.311 1.623", "O -1.088 2.072 0.358", "O 0.632 -0.142 1.491", "N -1.909 0.329 1.907", "Si -3.383 1.271 1.993", "O 1.213 2.217 1.063", "C 3.063 -0.797 -1.195", "N 1.962 -0.761 -2.213", "C 0.846 -1.662 -1.773", "C 2.489 -1.226 -3.536", "C 1.450 0.643 -2.342", "O -0.398 -2.800 1.567", "O -2.131 0.452 -1.675", "O -2.269 -1.513 0.213", "H 0.799 2.117 3.753", "H -0.860 1.549 4.078", "H -0.584 3.120 3.294", "H -0.549 2.746 -0.082", "H 0.177 -0.994 1.634", "H -2.113 -0.611 1.017", "H -4.354 0.575 2.883", "H -3.184 2.636 2.540", "H -4.004 1.385 0.653", "H 2.023 1.954 1.519", "H 3.869 -0.135 -1.534", "H 3.424 -1.828 -1.111", "H 2.660 -0.452 -0.237", "H 1.241 -2.680 -1.676", "H 0.470 -1.302 -0.810", "H 0.054 -1.628 -2.529", "H 3.302 -0.557 -3.841", "H 2.859 -2.251 -3.423", "H 1.672 -1.193 -4.267", "H 2.278 1.285 -2.663", "H 1.071 0.966 -1.367", "H 0.646 0.652 -3.087", "H -0.785 -3.087 2.406", "H -1.805 -0.205 2.775", "H -2.233 -0.352 -1.107", "H -1.769 1.101 -1.031", "H -3.168 -1.848 0.348", "H -1.167 -2.436 1.036"], "the products' complex": ["C 2.769 -0.296 1.936", "Si 0.952 0.090 2.057", "O 0.521 0.187 3.683", "O 0.543 1.443 1.299", "N -2.525 -0.867 0.888", "Si -3.497 -1.116 2.305", "O 0.161 -1.259 1.517", "C -0.279 -2.222 -1.872", "N 0.269 -0.983 -2.516", "C 1.733 -0.869 -2.211", "C 0.071 -1.060 -3.999", "C -0.446 0.218 -1.974", "O 2.088 2.435 -0.596", "O 0.611 3.665 2.758", "O -1.875 2.064 0.470", "H 3.022 -1.222 2.478", "H 3.371 0.523 2.363", "H 3.071 -0.424 0.884", "H 0.692 1.038 4.112", "H -2.272 2.592 1.177", "H -2.737 -1.448 0.075", "H -3.378 -2.538 2.710", "H -2.961 -0.237 3.372", "H -4.945 -0.808 2.135", "H -0.804 -1.153 1.289", "H -1.350 -2.285 -2.095", "H 0.249 -3.090 -2.285", "H -0.117 -2.150 -0.792", "H 1.858 -0.804 -1.125", "H 2.118 0.037 -2.692", "H 2.240 -1.758 -2.603", "H -1.003 -1.144 -4.202", "H 0.602 -1.942 -4.376", "H 0.475 -0.147 -4.452", "H -0.049 1.112 -2.469", "H -0.269 0.273 -0.896", "H -1.517 0.109 -2.182", "H 1.515 2.040 0.131", "H -2.433 0.113 0.587", "H 0.599 2.832 2.200", "H 1.100 4.310 2.227", "H -0.957 1.824 0.809", "H 2.782 2.918 -0.126"]}, "run_times": ["search by a learned potential (OrbMol-v2) plus a model of solvation (43 atoms): 1,320 s on 32 vCPUs (AMD EPYC).", "convergence of saddles, with the descents to their ends, by B3LYP-D4 in C-PCM water, in PySCF, 5 runs (43 atoms): 1,536 to 3,563 s each on 16 vCPUs (AMD EPYC, Intel Xeon).", "relaxation of the lowest candidates by B3LYP-D4 in C-PCM water, in PySCF, 3 runs (43 atoms): 1,202 to 2,110 s each on 16 vCPUs (AMD EPYC, Intel Xeon).", "vibrations by B3LYP-D4 in C-PCM water, in PySCF, 10 runs (43 atoms): 1,021 to 1,701 s each on 32 vCPUs (AMD EPYC, Intel Xeon).", "def2-TZVPD single points in PySCF, in four functionals in SMD water, and in ωB97M-V also in C-PCM and a vacuum, 8 runs (43 atoms): 1,610 to 4,446 s each on 8 vCPUs (AMD EPYC, Intel Xeon).", "search by a learned potential (OrbMol-v2) plus a model of solvation, 3 runs (11 to 28 atoms): 84 to 2,044 s each on 16 vCPUs (AMD EPYC).", "relaxation of the lowest candidates by B3LYP-D4 in C-PCM water, in PySCF, 4 runs (3 to 15 atoms): 17 to 168 s each on 4 vCPUs (AMD EPYC).", "vibrations by B3LYP-D4 in C-PCM water, in PySCF, 2 runs (15 to 28 atoms): 146 to 659 s each on 16 vCPUs (AMD EPYC, Intel Xeon).", "relaxation of the lowest candidates by B3LYP-D4 in C-PCM water, in PySCF (28 atoms): 419 s on 8 vCPUs (AMD EPYC).", "search by a learned potential (OrbMol-v2) plus a model of solvation, 2 runs (3 to 7 atoms): 10 to 22 s each on 4 vCPUs (AMD EPYC).", "vibrations by B3LYP-D4 in C-PCM water, in PySCF, 3 runs (3 to 11 atoms): 7 to 157 s each on 4 vCPUs (AMD EPYC).", "def2-TZVPD single points in PySCF, in four functionals in SMD water, and in ωB97M-V also in C-PCM and a vacuum, 5 runs (3 to 28 atoms): 18 to 758 s each on 4 vCPUs (AMD EPYC)."]}